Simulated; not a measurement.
{"formula": "YbPS4", "space_group": "I4_1/acd", "property": "refractive index and optical absorption", "method": {"name": "r²SCAN by independent particles, moved to HSE06's gap, without excitons, local fields, phonons or spin–orbit coupling", "program": "dft"}, "notes": ["The remaining notes are on the crystal's structure and ground state.", "r²SCAN binds trivalent Yb too weakly, by about 0.6 eV for each Yb atom beyond its usual error, and divalent YbCl₂ by 0.4, in our tests against measurement. It also puts Yb's filled 4f levels too high, which narrows the gap of a compound of divalent Yb or closes it.", "Beside the open 4f shell of trivalent Ce, Eu or Yb, the gap in r²SCAN usually opens at the 4f levels, and was 4 to 8 times too narrow in our tests on five oxides.", "r²SCAN can choose the wrong magnetic order, or give one to a crystal that really has none."], "caution": "Some of these results are doubtful; see the notes after them.", "values": {"refractive_index_at_589_nm": null, "onset_of_direct_absorption_at_1_per_μm_eV": null}, "structure": {"origin_choice": 2, "cell": {"a": 10.751, "c": 18.925}, "sites": [["Yb", "8a", 0, 0.25, 0.375], ["Yb", "8b", 0, 0.25, 0.125], ["P", "16e", 0.0364, 0, 0.25], ["S", "32g", 0.0672, 0.0064, 0.8398], ["S", "32g", 0.0892, 0.114, 0.0052]], "relaxed_in": "r²SCAN", "starting_structure": "a calculated one from the Materials Project"}, "ground_state": {"method": "r²SCAN", "program": "dft", "energy_above_hull_meV_per_atom": 0, "magnetic_order": "antiferromagnetic"}, "notes_on_the_results": {"notes": ["The unshifted direct gap is under 0.15 eV. The dipoles grow as one over that gap, and a shift doesn't shrink them, so the absorption near the edge can be far too high. So none of the figures in these notes is given as a value.", "Optical spectrum by independent particles, in the DFT code with r²SCAN, without excitons, local fields, phonons or spin–orbit coupling. Every transition is moved up by 1.30 eV, which makes the least direct gap 1.43 eV, as in HSE06. That is also its band gap, to within 0.02 eV.", "The transition across r²SCAN's least direct gap, at Γ, is forbidden or nearly so: its Kane energy 2|p|²/m is under 0.01 eV. No transition at that point up to 3.0 eV higher has a mean Kane energy of 1 eV. But absorption is strong just above that gap, from transitions at other k-points, so this one doesn't describe the edge, which is given no Kane energy.", "Averaged over polarisations, absorption reaches 1 per μm (10⁴ cm⁻¹) at 1.43 eV, which is 0.01 eV above the band gap of 1.42 eV, and 10 per μm at 1.46 eV. At 589 nm (2.10 eV) it is 39 per μm.", "Up to 8 eV, the mean ε₂, smoothed by 0.1 eV, has a peak of 15 at 1.6 eV.", "With the ions held, the mean permittivity is 8.40 in the static limit, for a long-wave index of 2.90 and a birefringence of 0.278. At 589 nm the mean refractive index is 1.81 (1.80 across c and 1.96 along c), with a birefringence of 0.156. That photon's energy lies above the direct gap, so the index there is the real part of a complex one, and can change fast with the wavelength. The mean index doesn't rise from 656 nm to 486, where it is 2.20 and 1.58, so it has no Abbe number.", "Sunlight (AM1.5G) offers 32.1 mA/cm² above the band gap of 1.42 eV, of which a film 500 nm thick on a mirror, with no reflection at its front, absorbs 31.7. With only the radiative loss of a perfect absorber with that gap, the film's efficiency would be 32.7%.", "The shift exceeds the gap that it corrects, so the strength of the absorption near the edge is uncertain. In a magnet one shift for all transitions is crude, and those within an ion's own shell, which colour many such crystals, are missing. Its magnetic order, with its orbitals, has less symmetry than the given structure, and so adds to any difference between polarisations. Domains, or warmth, would average that part out. Local fields, which are strong in a molecule or a molecular ion, would lower the index most along its bonds, and can halve the birefringence. r²SCAN misplaces the f levels of Yb, so the transitions from or to them are unreliable.", "The remaining notes are on the crystal's structure and ground state.", "In its magnetic order, a distortion shifts atoms by up to 0.03 Å, which is averaged out in the structure that is given.", "The ground state's band edges weren't searched for again with spin–orbit coupling, so its gap with that may be too wide."], "on_the_method": {"known_error": "Our tests don't cover a spectrum that fails its checks."}}, "run_times": {"this_property": ["HSE06 single point with band energies (48 atoms, 9 k-points, bands at 3 k-points, spin-polarised): 77 min on 32 vCPUs (AMD EPYC).", "r²SCAN single point with independent-particle optics, with its SCF unconverged (48 atoms, 128 k-points, 242 empty bands, spin-polarised): 71 min on 16 vCPUs (AMD EPYC).", "r²SCAN single point with independent-particle optics (48 atoms, 128 k-points, 242 empty bands, k·p interpolation between the k-points, spin-polarised): 2.4 h on 32 vCPUs (AMD EPYC).", "r²SCAN single point with independent-particle optics (48 atoms, 128 k-points, 1 k-point for the optics, 99 empty bands, spin-polarised): 24 min on 16 vCPUs (AMD EPYC).", "Together these used 142 vCPU-hours."]}}